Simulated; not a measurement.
{"subject": "Diffusion of Ag along the Σ13 (431)[-111] symmetric tilt boundary of Cu (fcc)", "series": ["Solutes and the host's own atoms diffusing along the Σ13 (431)[-111] symmetric tilt boundary of Cu (fcc), in which the moving element changes", "Diffusion of Ag along grain boundaries of Cu (fcc), in which the boundary changes", "Diffusion of Ag along the Σ13 (431)[-111] symmetric tilt boundary of metals, in which the host changes"], "method": "Plane-wave PAW r²SCAN, at a cutoff of 450 eV, with no spin–orbit coupling, zero-point energy, tunnelling or entropy. The periodic cell has 204 sites and one defect, 9.8 Å from its images. Its size is fixed, as are the atoms at its second boundary, 12.2 Å away. The perfect crystal's cell has 108 sites, and meshes that are about as dense. A learned potential proposed the defect's forms and the hops between them, some of several atoms at once, within about 4.5 Å of the boundary. An optimiser of ours then relaxed on r²SCAN's forces the forms that might be lowest, and the forms and saddles of the lowest routes, aiming at 0.03 eV/Å, on 4 k-points and with a Gaussian smearing of 0.25 eV. Those runs had no spin. It passed by those of the host's hops that the potential, corrected by the case's DFT results, put about 0.3 eV or more under their route's top. Hops in which atoms pass from site to site in a ring round the cell were left out. Each relaxed hop was traced from end to end, in steps that move no atom by more than about 1 Å, so a short one may have no points but its ends and its top. No frequencies were calculated. Each energy is a single point on 25 k-points, with a search for lower electronic states, extrapolated from a smearing of 0.15 eV. There the program solves a few k-points and interpolates to the rest, and the search's trials take a coarser mesh. The other methods are such single points on r²SCAN's deciding structures, on 25 k-points, scaled to their own volume of Cu: PBEsol (360 eV, lengths × 0.9964) and RPBE (360 eV, lengths × 1.0269). Lengths, charges and moments are r²SCAN's. A route is a chain of hops that carries Ag on without end, at least partly along the named direction, and its migration barrier is its highest point over that defect's lowest form. A guest and its vacancy or extra atom travel together, within about half the cell's width, so routes on which they part are left out. Each activation energy counts from the lowest state in its own cell, so where the boundary binds the mover it can have a higher one than the crystal and still carry more. An activation energy adds the cost of forming that defect from the lowest state of Ag in the same cell, with the host's atoms taken from or given to the perfect crystal.", "known_errors": "In random cases without a gap, a second search, twice as hard and on another potential, changed the easiest direction's value by 0.03 eV on average (2% of the mean value), and by over 0.1 eV in 4 of 32, and the other direction's by 0.02 eV on average (1% of the mean value), and by over 0.1 eV in 3 of 32. In tests, mostly of metals' grain boundaries, a new search in a cell of about twice the area changed the easiest direction's value by 0.15 eV on average (8% of the mean value), and by over 0.1 eV in 7 of 12, and the other direction's by 0.13 eV on average (6% of the mean value), and by over 0.1 eV in 3 of 11. One ordered boundary or interface at 0 K isn't a real one, which is more disordered and has many routes.", "lab_check": "This sort missed its lab check, of activation energies in metals. Differences between guests in one metal were off by 0.41 eV, or 148% of their measured size. Differences between metals' self-diffusion were off by 0.50 eV, or 54% of their measured size. Most guests' measurements are of the triple product, which includes segregation, and were compared with the route's top over the guest in the perfect crystal. The median of three of our higher-energy boundaries stood for a polycrystal. Each was taken in its easiest direction, though a real polycrystal needs the harder ones too.", "clean_boundary": {"method": "r²SCAN", "crystal": "fcc", "sigma": 13, "disorientation_deg": 27.8, "energy_J_m2": 0.94, "excess_volume_A": 0.28, "work_of_separation_J_m2": 2.81, "roomiest_hole_radius_A": 1.92, "roomiest_hole_radius_in_the_bulk_A": 1.79, "repeat_in_coincidence_cells": 1, "found_by": "A search of 692 trials on interatomic potentials, ranked by the learned PET-MAD, varied the grains' slide, the boundary's number of atoms and its repeat, at the crystal's composition. r²SCAN relaxed the lowest candidates, and this is the lowest of those that ended soundly, or the simplest that ties with it. Another form lies within 3% of its energy."}, "doubts": ["Some of these results are doubtful; see the notes after them."], "in_the_perfect_crystal": [{"defect": "Ag on a site", "searched": {"PET-MAD": {"starts": 5, "forms": 1}, "r²SCAN": {"forms": 1}}, "forms": [{"form": "A", "Ag": {"neighbours_A": {"Cu": [2.59, 2.59, 2.59, 2.59, 2.59, 2.59, 2.59, 2.59, 2.59, 2.59, 2.59, 2.59]}, "next_atom_beyond_those_A": 3.57, "Voronoi_volume_A3": 12.3, "from_the_nearest_Cu_site_A": 0.0, "Bader_charge_e": -0.17}, "over_the_lowest_form_eV": {"r²SCAN": 0.0}}], "lowest_form_over_the_lowest_state_of_Ag_here_eV": {"r²SCAN": 0.0, "PBEsol": 0.0, "RPBE": 0.0}}, {"defect": "Ag in place of Cu, with one Cu vacancy", "searched": {"PET-MAD": {"starts": 20, "forms": 6, "paths": 13}, "r²SCAN": {"forms": 2, "paths": 2, "further_tops_looked_at": 1}}, "forms": [{"form": "A", "Ag": {"neighbours_A": {"Cu": [2.55, 2.55, 2.55, 2.55, 2.59, 2.59, 2.63, 2.64, 2.64, 2.64, 2.69]}, "next_atom_beyond_those_A": 3.43, "Voronoi_volume_A3": 13.5, "from_the_nearest_Cu_site_A": 0.14, "Bader_charge_e": -0.15}, "emptiest_Cu_site_before_it_was_emptied": {"neighbours_A": {"Cu": [2.53, 2.53, 2.53, 2.53, 2.53, 2.53, 2.53, 2.53, 2.53, 2.53, 2.53, 2.53]}, "next_atom_beyond_those_A": 3.58, "Voronoi_volume_A3": 11.4}, "nearest_atom_to_that_site_now_A": 2.38, "Ag_to_that_A": 2.38, "over_the_lowest_form_eV": {"r²SCAN": 0.0}}, {"form": "B", "Ag": {"neighbours_A": {"Cu": [2.58, 2.59, 2.59, 2.59, 2.59, 2.59, 2.6, 2.6, 2.6, 2.6, 2.6, 2.6]}, "next_atom_beyond_those_A": 3.56, "Voronoi_volume_A3": 12.3, "from_the_nearest_Cu_site_A": 0.02, "Bader_charge_e": -0.17}, "emptiest_Cu_site_before_it_was_emptied": {"neighbours_A": {"Cu": [2.53, 2.53, 2.53, 2.53, 2.53, 2.53, 2.53, 2.53, 2.53, 2.53, 2.53, 2.53]}, "next_atom_beyond_those_A": 3.58, "Voronoi_volume_A3": 11.4}, "nearest_atom_to_that_site_now_A": 2.45, "Ag_to_that_A": 4.36, "over_the_lowest_form_eV": {"r²SCAN": 0.15}}], "lowest_form_over_the_lowest_state_of_Ag_here_eV": {"r²SCAN": 1.0, "PBEsol": 1.11, "RPBE": 0.87}, "main_hops": [{"hop": 1, "between_forms": ["A", "A"], "atoms_that_move_A": [["Ag", 2.24]], "Ag_at_the_top": {"neighbours_A": {"Cu": [2.44, 2.44, 2.44, 2.44, 2.77, 2.77, 2.77, 2.77]}, "next_atom_beyond_those_A": 3.3, "Voronoi_volume_A3": 15.3, "Bader_charge_e": -0.05}, "top_over_its_two_ends_eV": {"r²SCAN": [0.63, 0.63]}, "top_over_the_lowest_form_eV": {"r²SCAN": 0.63}}, {"hop": 2, "between_forms": ["A", "B"], "atoms_that_move_A": [["Cu", 2.43]], "Cu_at_the_top": {"neighbours_A": {"Cu": [2.34, 2.34, 2.34, 2.34]}, "next_atom_beyond_those_A": 2.72, "Voronoi_volume_A3": 14.4, "Bader_charge_e": 0.08}, "top_over_its_two_ends_eV": {"r²SCAN": [0.8, 0.65]}, "top_over_the_lowest_form_eV": {"r²SCAN": 0.8}}], "lowest_route_in_any_direction": {"hops_in_a_repeat": 7, "repeat_A": 2.53, "highest_hop": 2, "migration_barrier_eV": {"r²SCAN": 0.8, "PBEsol": 0.81, "RPBE": 0.69}}}, {"defect": "Ag as an interstitial, or on a site beside an interstitial Cu atom", "not_calculated": "The learned potential put this defect's forms, and any routes that it found, over 1 eV above another's."}], "at_the_boundary": [{"defect": "Ag on a site", "searched": {"PET-MAD": {"starts": 30, "forms": 14}, "r²SCAN": {"forms": 2}}, "forms": [{"form": "A", "Ag": {"height_A": 0.01, "neighbours_A": {"Cu": [2.59, 2.61, 2.63, 2.64, 2.67, 2.67, 2.69, 2.71, 2.72, 3.12, 3.12, 3.12, 3.13, 3.23, 3.24, 3.27]}, "next_atom_beyond_those_A": 4.04, "Voronoi_volume_A3": 14.7, "from_the_nearest_Cu_site_A": 0.04, "Bader_charge_e": -0.07}, "over_the_lowest_form_eV": {"r²SCAN": 0.0}}], "lowest_form_over_the_lowest_state_of_Ag_here_eV": {"r²SCAN": 0.0, "PBEsol": 0.0, "RPBE": 0.0}}, {"defect": "Ag in place of Cu, with one Cu vacancy", "searched": {"PET-MAD": {"starts": 292, "forms": 214, "paths": 551}, "r²SCAN": {"forms": 25, "paths": 17, "further_tops_looked_at": 18}}, "forms": [{"form": "A", "Ag": {"height_A": 0.0, "neighbours_A": {"Cu": [2.55, 2.64, 2.66, 2.66, 2.76, 2.76, 2.76, 2.76, 2.83, 2.83, 3.05, 3.05, 3.06, 3.07]}, "next_atom_beyond_those_A": 3.48, "Voronoi_volume_A3": 14.8, "from_the_nearest_Cu_site_A": 0.23, "Bader_charge_e": -0.08}, "emptiest_Cu_site_before_it_was_emptied": {"height_A": 0.0, "neighbours_A": {"Cu": [2.29, 2.29, 2.42, 2.42, 2.43, 2.47, 2.49, 2.5, 2.5]}, "next_atom_beyond_those_A": 3.2, "Voronoi_volume_A3": 11.4}, "nearest_atom_to_that_site_now_A": 1.95, "Ag_to_that_A": 2.26, "over_the_lowest_form_eV": {"r²SCAN": 0.0}}, {"form": "B", "Ag": {"height_A": 0.01, "neighbours_A": {"Cu": [2.6, 2.6, 2.64, 2.65, 2.66, 2.67, 2.69, 2.72, 2.73, 3.07, 3.08, 3.11, 3.12, 3.22, 3.24, 3.29]}, "next_atom_beyond_those_A": 4.0, "Voronoi_volume_A3": 14.6, "from_the_nearest_Cu_site_A": 0.09, "Bader_charge_e": -0.07}, "emptiest_Cu_site_before_it_was_emptied": {"height_A": 0.0, "neighbours_A": {"Cu": [2.29, 2.29, 2.42, 2.42, 2.43, 2.47, 2.49, 2.5, 2.5]}, "next_atom_beyond_those_A": 3.2, "Voronoi_volume_A3": 11.4}, "nearest_atom_to_that_site_now_A": 1.87, "Ag_to_that_A": 4.17, "over_the_lowest_form_eV": {"r²SCAN": 0.08}}, {"form": "C", "Ag": {"height_A": 1.13, "neighbours_A": {"Cu": [2.42, 2.51, 2.52, 2.53, 2.56, 2.6, 2.61, 2.63, 2.68, 2.71, 2.75]}, "next_atom_beyond_those_A": 3.31, "Voronoi_volume_A3": 12.8, "from_the_nearest_Cu_site_A": 0.11, "Bader_charge_e": -0.18}, "emptiest_Cu_site_before_it_was_emptied": {"height_A": 0.0, "neighbours_A": {"Cu": [2.29, 2.29, 2.42, 2.42, 2.43, 2.47, 2.49, 2.5, 2.5]}, "next_atom_beyond_those_A": 3.2, "Voronoi_volume_A3": 11.4}, "nearest_atom_to_that_site_now_A": 1.84, "Ag_to_that_A": 4.14, "over_the_lowest_form_eV": {"r²SCAN": 0.74}}, {"form": "D", "Ag": {"height_A": 0.06, "neighbours_A": {"Cu": [2.5, 2.56, 2.66, 2.69, 2.7, 2.72, 2.72, 2.75, 2.78, 2.78, 2.87, 2.89]}, "next_atom_beyond_those_A": 3.57, "Voronoi_volume_A3": 14.9, "from_the_nearest_Cu_site_A": 0.13, "Bader_charge_e": -0.09}, "emptiest_Cu_site_before_it_was_emptied": {"height_A": 1.59, "neighbours_A": {"Cu": [2.45, 2.47, 2.51, 2.52, 2.53, 2.58, 2.58, 2.58, 2.62, 2.63, 2.64]}, "next_atom_beyond_those_A": 3.19, "Voronoi_volume_A3": 12.3}, "nearest_atom_to_that_site_now_A": 2.35, "Ag_to_that_A": 2.53, "over_the_lowest_form_eV": {"r²SCAN": 1.08}}, {"form": "E", "Ag": {"height_A": 1.26, "neighbours_A": {"Cu": [2.52, 2.54, 2.64, 2.64, 2.68, 2.71, 2.8, 2.84, 2.86, 2.88, 2.9, 2.94]}, "next_atom_beyond_those_A": 3.3, "Voronoi_volume_A3": 15.2, "from_the_nearest_Cu_site_A": 0.35, "Bader_charge_e": -0.08}, "emptiest_Cu_site_before_it_was_emptied": {"height_A": 0.0, "neighbours_A": {"Cu": [2.43, 2.5, 2.54, 2.54, 2.61, 2.61, 2.64, 2.64, 2.67, 2.8, 2.8, 2.89, 2.89]}, "next_atom_beyond_those_A": 3.54, "Voronoi_volume_A3": 12.8}, "nearest_atom_to_that_site_now_A": 2.22, "Ag_to_that_A": 2.41, "over_the_lowest_form_eV": {"r²SCAN": 1.16}}, {"form": "F", "Ag": {"height_A": 0.11, "neighbours_A": {"Cu": [2.49, 2.55, 2.56, 2.57, 2.58, 2.6, 2.61, 2.64, 2.65, 2.68]}, "next_atom_beyond_those_A": 3.26, "Voronoi_volume_A3": 13.7, "from_the_nearest_Cu_site_A": 0.15, "Bader_charge_e": -0.18}, "emptiest_Cu_site_before_it_was_emptied": {"height_A": 1.17, "neighbours_A": {"Cu": [2.33, 2.43, 2.43, 2.45, 2.46, 2.5, 2.54, 2.56, 2.57, 2.61, 2.64]}, "next_atom_beyond_those_A": 3.42, "Voronoi_volume_A3": 11.5}, "nearest_atom_to_that_site_now_A": 2.1, "Ag_to_that_A": 2.4, "over_the_lowest_form_eV": {"r²SCAN": 1.21}}], "lowest_form_over_the_lowest_state_of_Ag_here_eV": {"r²SCAN": 0.08, "PBEsol": 0.12, "RPBE": 0.06}, "main_hops": [{"hop": 1, "between_forms": ["D", "E"], "atoms_that_move_A": [["Ag", 2.3]], "Ag_at_the_top": {"height_A": 0.61, "neighbours_A": {"Cu": [2.48, 2.53, 2.59, 2.6, 2.61, 2.76, 2.79, 2.95]}, "next_atom_beyond_those_A": 3.19, "Voronoi_volume_A3": 16.7, "Bader_charge_e": -0.02}, "top_over_its_two_ends_eV": {"r²SCAN": [0.37, 0.28]}, "top_over_the_lowest_form_eV": {"r²SCAN": 1.45}}, {"hop": 2, "between_forms": ["C", "F"], "atoms_that_move_A": [["Cu", 2.45], ["Ag", 2.36]], "Ag_at_the_top": {"height_A": 0.62, "neighbours_A": {"Cu": [2.39, 2.42, 2.53, 2.56, 2.66, 2.7, 2.73, 2.95, 2.96]}, "next_atom_beyond_those_A": 3.1, "Voronoi_volume_A3": 14.9, "Bader_charge_e": -0.11}, "top_over_its_two_ends_eV": {"r²SCAN": [0.95, 0.48]}, "top_over_the_lowest_form_eV": {"r²SCAN": 1.69}}], "lowest_route_along_[-111]": {"hops_in_a_repeat": 15, "repeat_A": {"[-111]": 6.19, "[2-57]": 0.0}, "highest_hop": 1, "migration_barrier_eV": {"r²SCAN": 1.45, "PBEsol": 1.56, "RPBE": 1.25}}, "lowest_route_along_[2-57]": {"hops_in_a_repeat": 17, "repeat_A": {"[-111]": 4.13, "[2-57]": 5.26}, "highest_hop": 2, "migration_barrier_eV": {"r²SCAN": 1.69, "PBEsol": 1.76, "RPBE": 1.47}}}, {"defect": "Ag as an interstitial, or on a site beside an interstitial Cu atom", "searched": {"PET-MAD": {"starts": 206, "forms": 56, "paths": 277}, "r²SCAN": {"forms": 9, "paths": 6, "further_tops_looked_at": 3}}, "forms": [{"form": "A", "Ag": {"height_A": 0.0, "neighbours_A": {"Cu": [2.59, 2.63, 2.64, 2.64, 2.66, 2.67, 2.69, 2.71, 2.72, 3.1, 3.12, 3.14, 3.15, 3.22, 3.23, 3.31]}, "next_atom_beyond_those_A": 4.04, "Voronoi_volume_A3": 14.7, "from_the_nearest_Cu_site_A": 0.04, "Bader_charge_e": -0.07}, "Cu_atom_farthest_off_a_site": {"height_A": 1.11, "neighbours_A": {"Cu": [2.23, 2.31, 2.39, 2.41, 2.43, 2.46, 2.51, 2.52, 2.57, 2.72]}, "next_atom_beyond_those_A": 3.28, "Voronoi_volume_A3": 11.3, "from_the_nearest_Cu_site_A": 1.16}, "Ag_to_that_A": 5.52, "host_atoms_well_off_their_sites": 2, "over_the_lowest_form_eV": {"r²SCAN": 0.0}}, {"form": "B", "Ag": {"height_A": 1.14, "neighbours_A": {"Cu": [2.44, 2.52, 2.52, 2.54, 2.56, 2.57, 2.58, 2.66, 2.71, 2.73, 2.8]}, "next_atom_beyond_those_A": 3.35, "Voronoi_volume_A3": 13.0, "from_the_nearest_Cu_site_A": 0.12, "Bader_charge_e": -0.18}, "Cu_atom_farthest_off_a_site": {"height_A": 1.12, "neighbours_A": {"Cu": [2.23, 2.31, 2.39, 2.41, 2.44, 2.44, 2.48, 2.51, 2.6, 2.73]}, "next_atom_beyond_those_A": 3.26, "Voronoi_volume_A3": 11.3, "from_the_nearest_Cu_site_A": 1.15}, "Ag_to_that_A": 5.03, "host_atoms_well_off_their_sites": 2, "over_the_lowest_form_eV": {"r²SCAN": 0.66}}, {"form": "C", "Ag": {"height_A": 1.03, "neighbours_A": {"Cu": [2.33, 2.44, 2.48, 2.51, 2.53, 2.58, 2.59, 2.66, 2.66, 2.76]}, "next_atom_beyond_those_A": 3.29, "Voronoi_volume_A3": 12.8, "from_the_nearest_Cu_site_A": 1.05, "Bader_charge_e": -0.17}, "Cu_atom_farthest_off_a_site": {"height_A": 1.29, "neighbours_A": {"Cu": [2.25, 2.33, 2.38, 2.43, 2.47, 2.53, 2.56, 2.61, 2.83], "Ag": [2.33]}, "next_atom_beyond_those_A": 3.14, "Voronoi_volume_A3": 11.3, "from_the_nearest_Cu_site_A": 1.34}, "Ag_to_that_A": 2.33, "host_atoms_well_off_their_sites": 1, "over_the_lowest_form_eV": {"r²SCAN": 0.87}}], "lowest_form_over_the_lowest_state_of_Ag_here_eV": {"r²SCAN": 0.11, "PBEsol": 0.13, "RPBE": 0.12}, "main_hops": [{"hop": 1, "between_forms": ["B", "C"], "atoms_that_move_A": [["Cu", 2.46], ["Cu", 2.43], ["Ag", 2.35], ["Cu", 1.1], ["Cu", 0.89]], "Ag_at_the_top": {"height_A": 0.94, "neighbours_A": {"Cu": [2.36, 2.47, 2.47, 2.53, 2.63, 2.64, 2.68, 2.77, 2.78, 2.97, 2.99, 3.01, 3.14]}, "next_atom_beyond_those_A": 3.55, "Voronoi_volume_A3": 13.5, "Bader_charge_e": -0.12}, "top_over_its_two_ends_eV": {"r²SCAN": [1.28, 1.07]}, "top_over_the_lowest_form_eV": {"r²SCAN": 1.94}}], "lowest_route_along_[-111]": {"hops_in_a_repeat": 9, "repeat_A": {"[-111]": 4.13, "[2-57]": 5.26}, "highest_hop": 1, "migration_barrier_eV": {"r²SCAN": 1.94, "PBEsol": 1.98, "RPBE": 1.68}}, "lowest_route_along_[2-57]": {"hops_in_a_repeat": 9, "repeat_A": {"[-111]": 4.13, "[2-57]": 5.26}, "highest_hop": 1, "migration_barrier_eV": {"r²SCAN": 1.94, "PBEsol": 1.98, "RPBE": 1.68}}}], "result": {"in the perfect crystal": {"carried_in_r²SCAN_by": "Ag in place of Cu, with one Cu vacancy", "activation_energy_eV": {"r²SCAN": 1.8, "PBEsol": 1.92, "RPBE": 1.56}}, "along [-111]": {"carried_in_r²SCAN_by": "Ag in place of Cu, with one Cu vacancy", "activation_energy_eV": {"r²SCAN": 1.53, "PBEsol": 1.67, "RPBE": 1.31}}, "along [2-57]": {"carried_in_r²SCAN_by": "Ag in place of Cu, with one Cu vacancy", "activation_energy_eV": {"r²SCAN": 1.77, "PBEsol": 1.87, "RPBE": 1.53}}, "segregation_energy_eV_negative_if_bound": {"r²SCAN": -0.64, "PBEsol": -0.61, "RPBE": -0.53}, "easiest_top_over_the_lowest_state_in_the_perfect_crystal_eV": {"r²SCAN": 0.89, "PBEsol": 1.06, "RPBE": 0.78}, "easiest_direction_less_the_perfect_crystal_eV": {"r²SCAN": -0.27, "PBEsol": -0.25, "RPBE": -0.25}, "agreement": "The methods agree on the sign. In r²SCAN, PBEsol and RPBE the activation energy is lower along the boundary. They span 0.02 eV, or 7% of the largest.", "with_the_segregation_energy_counted": {"about": "That difference plus the segregation energy is the change in the activation energy of the flux of Ag, while it's dilute and in equilibrium with the perfect crystal. A strongly bound one soon fills its sites, and then gains less.", "easiest_direction_less_the_perfect_crystal_eV": {"r²SCAN": -0.91, "PBEsol": -0.86, "RPBE": -0.78}, "agreement": "The methods agree on the sign. In r²SCAN, PBEsol and RPBE that flux has a lower activation energy along the boundary. They span 0.13 eV, or 14% of the largest."}, "log10_rates": {"about": "The common logarithm of (kT/h) exp(−E/kT), per second, with that activation energy as E. The prefactor is assumed, and entropies and correlation are left out, so it may be off by a few powers of ten.", "at_100_C": {"easiest direction": {"r²SCAN": -7.8, "PBEsol": -9.7, "RPBE": -4.8, "spread": 4.9}, "perfect crystal": {"r²SCAN": -11.4, "PBEsol": -13.0, "RPBE": -8.2, "spread": 4.8}}, "at_400_C": {"easiest direction": {"r²SCAN": 1.7, "PBEsol": 0.6, "RPBE": 3.3, "spread": 2.7}, "perfect crystal": {"r²SCAN": -0.3, "PBEsol": -1.2, "RPBE": 1.5, "spread": 2.7}}}}, "structures": {"of": "Ag in place of Cu, with one Cu vacancy, at the boundary, relaxed in r²SCAN", "cell_A": [[8.2576, 5.2632, 0.0], [-2.0644, 10.5264, 0.0], [0.0, 0.0, 24.3957]], "boundary_at_z_A": 12.2, "symbols": "Cu Cu Cu Cu Cu Cu Cu Cu Cu Cu Cu Cu Cu Cu Cu Cu Cu Cu Cu Cu Cu Cu Cu Cu Cu Cu Cu Cu Cu Cu Cu Cu Cu Cu Cu Cu Cu Cu Cu Cu Cu Cu Cu Cu Cu Cu Cu Cu Cu Cu Cu Cu Cu Cu Cu Cu Cu Cu Cu Cu Cu Cu Cu Cu Cu Cu Cu Cu Cu Cu Cu Cu Cu Cu Cu Cu Cu Cu Cu Cu Cu Cu Cu Cu Cu Cu Cu Cu Cu Cu Cu Cu Cu Cu Cu Cu Cu Cu Cu Cu Cu Cu Cu Cu Cu Cu Cu Cu Cu Cu Cu Cu Cu Cu Cu Cu Cu Cu Cu Cu Cu Cu Cu Cu Cu Cu Cu Cu Cu Cu Cu Cu Cu Cu Cu Cu Cu Cu Cu Cu Cu Cu Cu Cu Cu Cu Cu Cu Cu Cu Cu Cu Cu Cu Cu Cu Cu Cu Cu Cu Cu Cu Cu Cu Cu Cu Cu Cu Cu Cu Cu Cu Cu Cu Cu Cu Cu Cu Cu Cu Cu Cu Cu Cu Cu Cu Cu Cu Cu Cu Cu Cu Cu Cu Cu Cu Cu Cu Cu Cu Cu Cu Ag", "lowest_form_A": [[6.18, 1.46, 0.0], [4.1, 2.84, 0.0], [1.8, 4.2, 0.0], [1.98, 0.0, 0.0], [4.14, 0.5, 1.17], [2.09, 2.03, 1.32], [6.15, 3.35, 1.59], [6.15, 3.35, 22.8], [2.09, 2.03, 23.08], [4.14, 0.5, 23.23], [8.25, 6.72, 0.0], [6.16, 8.1, 0.0], [3.86, 9.46, 0.0], [4.05, 5.27, 0.0], [6.21, 5.77, 1.17], [4.15, 7.3, 1.32], [8.21, 8.61, 1.59], [8.21, 8.61, 22.8], [4.15, 7.3, 23.08], [6.21, 5.77, 23.23], [10.31, 11.99, 0.0], [8.23, 13.37, 0.0], [5.92, 14.73, 0.0], [6.11, 10.53, 0.0], [8.27, 11.03, 1.17], [6.22, 12.56, 1.32], [10.28, 13.88, 1.59], [10.28, 13.88, 22.8], [6.22, 12.56, 23.08], [8.27, 11.03, 23.23], [4.13, 4.7, 2.22], [6.24, 0.91, 2.4], [4.14, 2.33, 2.77], [2.03, 3.76, 3.08], [6.21, 5.15, 3.52], [2.08, 1.34, 3.82], [6.19, 2.73, 4.15], [4.11, 4.13, 4.58], [6.2, 0.31, 4.87], [4.13, 1.72, 5.26], [2.04, 3.15, 5.58], [6.18, 4.54, 5.95], [2.07, 0.73, 6.3], [6.19, 2.11, 6.66], [4.1, 3.52, 7.01], [2.04, 4.97, 7.34], [4.14, 1.11, 7.74], [2.05, 2.54, 8.07], [6.16, 3.91, 8.4], [2.07, 0.14, 8.74], [6.2, 1.48, 9.17], [4.09, 2.89, 9.49], [1.99, 4.37, 9.8], [4.16, 0.54, 10.33], [2.07, 1.92, 10.61], [6.14, 3.28, 10.87], [4.08, 4.77, 11.03], [6.24, 5.28, 12.2], [2.03, 3.85, 12.2], [4.05, 2.43, 12.2], [4.08, 4.77, 13.37], [6.14, 3.28, 13.53], [2.07, 1.92, 13.78], [4.17, 0.54, 14.07], [2.0, 4.38, 14.59], [4.09, 2.89, 14.9], [6.2, 1.48, 15.22], [2.07, 0.14, 15.66], [6.15, 3.91, 16.0], [2.05, 2.55, 16.33], [4.14, 1.11, 16.65], [2.04, 4.97, 17.06], [4.1, 3.53, 17.39], [6.19, 2.11, 17.74], [2.07, 0.73, 18.1], [6.18, 4.54, 18.45], [2.05, 3.15, 18.82], [4.14, 1.72, 19.14], [6.2, 0.31, 19.52], [4.11, 4.13, 19.82], [6.19, 2.73, 20.24], [2.08, 1.34, 20.57], [6.21, 5.15, 20.88], [2.03, 3.76, 21.32], [4.14, 2.33, 21.62], [6.24, 0.9, 22.0], [4.13, 4.7, 22.18], [6.19, 9.97, 2.22], [8.31, 6.17, 2.4], [6.2, 7.6, 2.75], [4.09, 9.02, 3.07], [8.27, 10.42, 3.52], [4.14, 6.6, 3.8], [8.25, 8.0, 4.14], [6.18, 9.4, 4.57], [8.27, 5.57, 4.88], [6.2, 6.98, 5.21], [4.11, 8.4, 5.57], [8.25, 9.82, 5.94], [4.12, 5.98, 6.26], [8.26, 7.39, 6.63], [6.17, 8.8, 6.98], [4.11, 10.21, 7.34], [6.19, 6.38, 7.63], [4.11, 7.79, 8.06], [8.22, 9.19, 8.39], [4.09, 5.37, 8.68], [8.28, 6.77, 9.12], [6.17, 8.18, 9.43], [4.08, 9.6, 9.81], [6.18, 5.82, 9.98], [4.15, 7.16, 10.57], [8.21, 8.51, 10.88], [6.18, 10.0, 11.03], [8.31, 10.55, 12.2], [4.11, 8.96, 12.2], [6.22, 7.68, 12.2], [8.51, 6.34, 12.19], [6.17, 10.0, 13.37], [8.21, 8.51, 13.52], [4.15, 7.17, 13.82], [6.18, 5.82, 14.42], [4.08, 9.61, 14.58], [6.17, 8.18, 14.96], [8.28, 6.77, 15.27], [4.09, 5.37, 15.71], [8.22, 9.19, 16.01], [4.11, 7.79, 16.34], [6.19, 6.38, 16.77], [4.11, 10.21, 17.06], [6.17, 8.8, 17.41], [8.26, 7.39, 17.77], [4.12, 5.98, 18.13], [8.25, 9.82, 18.46], [4.11, 8.4, 18.83], [6.2, 6.98, 19.18], [8.27, 5.57, 19.52], [6.18, 9.4, 19.83], [8.25, 8.0, 20.26], [4.14, 6.6, 20.59], [8.27, 10.42, 20.88], [4.09, 9.02, 21.32], [6.2, 7.6, 21.64], [8.31, 6.17, 22.0], [6.19, 9.97, 22.18], [8.26, 15.24, 2.22], [10.37, 11.43, 2.4], [8.27, 12.87, 2.76], [6.16, 14.28, 3.08], [10.34, 15.68, 3.53], [6.21, 11.87, 3.81], [10.32, 13.27, 4.15], [8.24, 14.67, 4.59], [10.33, 10.84, 4.87], [8.26, 12.26, 5.22], [6.18, 13.66, 5.59], [10.32, 15.08, 5.97], [6.19, 11.25, 6.27], [10.32, 12.67, 6.65], [8.24, 14.08, 7.02], [6.18, 15.49, 7.35], [8.26, 11.67, 7.64], [6.18, 13.06, 8.08], [10.3, 14.49, 8.46], [6.16, 10.64, 8.68], [10.34, 12.06, 9.16], [8.24, 13.46, 9.47], [6.13, 14.9, 9.81], [8.23, 11.09, 9.98], [6.23, 12.45, 10.61], [10.28, 13.84, 10.93], [8.22, 15.3, 11.05], [6.18, 14.35, 12.2], [8.26, 12.98, 12.2], [10.57, 11.64, 12.21], [8.22, 15.3, 13.34], [10.28, 13.85, 13.46], [6.23, 12.44, 13.79], [8.24, 11.09, 14.42], [6.13, 14.9, 14.59], [8.24, 13.46, 14.92], [10.34, 12.06, 15.24], [6.16, 10.64, 15.71], [10.3, 14.49, 15.93], [6.18, 13.06, 16.32], [8.26, 11.67, 16.75], [6.18, 15.48, 17.04], [8.24, 14.08, 17.38], [10.32, 12.67, 17.74], [6.19, 11.25, 18.13], [10.32, 15.08, 18.42], [6.18, 13.66, 18.81], [8.26, 12.26, 19.17], [10.33, 10.84, 19.52], [8.24, 14.67, 19.81], [10.32, 13.27, 20.25], [6.21, 11.87, 20.58], [10.34, 15.68, 20.87], [6.16, 14.28, 21.31], [8.27, 12.87, 21.64], [10.37, 11.43, 22.0], [8.26, 15.24, 22.17], [6.24, 0.98, 12.19]], "top_of_the_easiest_route_A": [[6.18, 1.46, 0.0], [4.1, 2.84, 0.0], [1.8, 4.2, 0.0], [1.98, 0.0, 0.0], [4.14, 0.5, 1.17], [2.09, 2.03, 1.32], [6.15, 3.35, 1.59], [6.15, 3.35, 22.8], [2.09, 2.03, 23.08], [4.14, 0.5, 23.23], [8.25, 6.72, 0.0], [6.16, 8.1, 0.0], [3.86, 9.46, 0.0], [4.05, 5.27, 0.0], [6.21, 5.77, 1.17], [4.15, 7.3, 1.32], [8.21, 8.61, 1.59], [8.21, 8.61, 22.8], [4.15, 7.3, 23.08], [6.21, 5.77, 23.23], [10.31, 11.99, 0.0], [8.23, 13.37, 0.0], [5.92, 14.73, 0.0], [6.11, 10.53, 0.0], [8.27, 11.03, 1.17], [6.22, 12.56, 1.32], [10.28, 13.88, 1.59], [10.28, 13.88, 22.8], [6.22, 12.56, 23.08], [8.27, 11.03, 23.23], [4.14, 4.7, 2.21], [6.25, 0.89, 2.39], [4.15, 2.33, 2.74], [2.04, 3.75, 3.07], [6.22, 5.14, 3.51], [2.1, 1.32, 3.79], [6.21, 2.71, 4.13], [4.14, 4.12, 4.55], [6.23, 0.28, 4.86], [4.17, 1.7, 5.19], [2.08, 3.11, 5.55], [6.22, 4.52, 5.92], [2.1, 0.69, 6.23], [6.24, 2.09, 6.62], [4.15, 3.51, 6.94], [2.08, 4.91, 7.34], [4.18, 1.08, 7.59], [2.1, 2.48, 8.03], [6.23, 3.88, 8.36], [2.1, 0.07, 8.63], [6.28, 1.47, 9.14], [4.18, 2.89, 9.33], [2.05, 4.24, 9.81], [4.19, 0.46, 9.91], [6.15, 3.22, 10.87], [4.08, 4.71, 11.03], [6.19, 5.27, 12.2], [1.86, 4.14, 12.3], [6.5, 1.06, 12.14], [4.04, 4.78, 13.37], [6.1, 3.23, 13.48], [2.0, 2.04, 13.94], [4.06, 0.63, 14.4], [1.99, 4.42, 14.7], [4.08, 2.98, 15.0], [6.19, 1.54, 15.24], [1.99, 0.16, 15.72], [6.15, 3.95, 15.99], [2.02, 2.57, 16.4], [4.11, 1.16, 16.76], [2.02, 5.0, 17.11], [4.09, 3.58, 17.43], [6.18, 2.15, 17.76], [2.04, 0.74, 18.14], [6.17, 4.57, 18.46], [2.03, 3.16, 18.86], [4.12, 1.75, 19.18], [6.19, 0.33, 19.53], [4.1, 4.16, 19.84], [6.18, 2.75, 20.25], [2.07, 1.35, 20.6], [6.2, 5.16, 20.88], [2.02, 3.77, 21.34], [4.13, 2.35, 21.64], [6.24, 0.92, 22.0], [4.13, 4.71, 22.19], [6.2, 9.96, 2.21], [8.31, 6.16, 2.39], [6.22, 7.59, 2.75], [4.11, 9.01, 3.07], [8.29, 10.4, 3.51], [4.16, 6.58, 3.8], [8.28, 7.98, 4.14], [6.2, 9.38, 4.57], [8.29, 5.55, 4.86], [6.23, 6.96, 5.21], [4.15, 8.37, 5.57], [8.28, 9.78, 5.94], [4.16, 5.95, 6.26], [8.3, 7.35, 6.63], [6.22, 8.77, 6.98], [4.16, 10.18, 7.32], [6.25, 6.35, 7.63], [4.17, 7.74, 8.05], [8.28, 9.13, 8.4], [4.15, 5.33, 8.68], [8.37, 6.74, 9.18], [6.24, 8.13, 9.45], [4.12, 9.56, 9.76], [6.24, 5.76, 9.97], [4.23, 7.14, 10.59], [8.24, 8.53, 10.93], [6.15, 9.98, 11.01], [8.11, 10.74, 12.21], [4.13, 9.02, 12.18], [6.22, 7.69, 12.23], [8.46, 6.39, 12.36], [6.08, 10.06, 13.38], [8.15, 8.63, 13.55], [4.12, 7.19, 13.81], [6.14, 5.85, 14.41], [4.0, 9.66, 14.58], [6.12, 8.22, 14.96], [8.22, 6.82, 15.28], [4.08, 5.42, 15.73], [8.19, 9.22, 16.04], [4.08, 7.84, 16.35], [6.16, 6.42, 16.77], [4.08, 10.25, 17.06], [6.14, 8.83, 17.42], [8.23, 7.41, 17.79], [4.1, 6.02, 18.15], [8.22, 9.83, 18.48], [4.09, 8.43, 18.84], [6.18, 7.01, 19.19], [8.25, 5.58, 19.53], [6.16, 9.42, 19.84], [8.24, 8.01, 20.27], [4.13, 6.62, 20.6], [8.26, 10.43, 20.89], [4.08, 9.04, 21.33], [6.2, 7.61, 21.65], [8.3, 6.17, 22.01], [6.19, 9.98, 22.18], [8.26, 15.22, 2.21], [10.38, 11.41, 2.39], [8.28, 12.85, 2.75], [6.17, 14.27, 3.07], [10.35, 15.66, 3.5], [6.23, 11.85, 3.8], [10.34, 13.23, 4.13], [8.26, 14.64, 4.55], [10.36, 10.8, 4.86], [8.29, 12.22, 5.2], [6.21, 13.64, 5.57], [10.35, 15.03, 5.91], [6.23, 11.22, 6.26], [10.37, 12.6, 6.62], [8.28, 14.02, 6.97], [6.22, 15.46, 7.33], [8.31, 11.62, 7.63], [6.24, 13.01, 8.05], [10.34, 14.39, 8.34], [6.23, 10.6, 8.67], [10.4, 11.99, 9.15], [8.28, 13.45, 9.47], [6.19, 14.84, 9.77], [8.32, 11.02, 9.96], [6.29, 12.42, 10.64], [10.32, 13.82, 10.82], [8.23, 15.46, 10.99], [10.5, 15.77, 12.2], [6.17, 14.41, 12.16], [8.29, 13.13, 12.17], [10.55, 11.74, 12.1], [8.23, 15.41, 13.34], [10.26, 13.8, 13.54], [6.22, 12.48, 13.74], [8.22, 11.11, 14.45], [6.11, 14.94, 14.56], [8.2, 13.51, 14.92], [10.31, 12.08, 15.3], [6.13, 10.67, 15.71], [10.25, 14.5, 16.01], [6.16, 13.09, 16.31], [8.23, 11.69, 16.78], [6.14, 15.51, 17.05], [8.21, 14.1, 17.41], [10.3, 12.69, 17.79], [6.17, 11.27, 18.13], [10.29, 15.1, 18.46], [6.16, 13.68, 18.82], [8.25, 12.27, 19.19], [10.32, 10.86, 19.55], [8.23, 14.68, 19.83], [10.31, 13.28, 20.27], [6.2, 11.88, 20.59], [10.33, 15.7, 20.88], [6.15, 14.29, 21.33], [8.26, 12.87, 21.65], [10.37, 11.44, 22.01], [8.26, 15.23, 22.18], [3.13, 2.14, 11.58]]}, "notes_on_the_results": {"doubts": ["For Ag as an interstitial, or on a site beside an interstitial Cu atom, at the boundary: its highest hop along [-111] moves 5 atoms at once, by 9.2 Å in all, in a cell only 9.8 Å wide, so its barrier may depend on that width.", "For Ag as an interstitial, or on a site beside an interstitial Cu atom, at the boundary: its highest hop along [2-57] moves 5 atoms at once, by 9.2 Å in all, in a cell only 9.8 Å wide, so its barrier may depend on that width."]}, "run_times": ["search for forms and paths on the learned potential PET-MAD, 18 runs (107 to 205 atoms): 2 to 5,897 s each on 8 vCPUs (AMD EPYC, Intel Xeon).", "search for forms and paths on the learned potential PET-MAD, 2 runs (203 to 205 atoms): 3,814 to 8,093 s each on 16 vCPUs (AMD EPYC, Intel Xeon).", "force constants on the learned potential PET-MAD, from which DFT's optimiser starts, 24 runs (203 to 205 atoms): 59 to 535 s each on 8 vCPUs (AMD EPYC, Intel Xeon).", "r²SCAN relaxations of forms, paths and saddles in the DFT code, 26 runs (203 to 205 atoms): 14 to 158 s each on one H100.", "r²SCAN single point, with a search for lower electronic states, in the DFT code, 13 runs (203 to 205 atoms): 51 to 66 s each on one H100.", "PBEsol stresses of the perfect crystal, for its lattice, in the DFT code (1 atoms): 4 s on 16 vCPUs (AMD EPYC).", "PBEsol single point, with a search for lower electronic states, in the DFT code, 6 runs (203 to 205 atoms): 29 to 31 s each on one H100.", "RPBE stresses of the perfect crystal, for its lattice, in the DFT code (1 atoms): 5 s on 16 vCPUs (AMD EPYC).", "RPBE single point, with a search for lower electronic states, in the DFT code, 6 runs (203 to 205 atoms): 32 to 36 s each on one H100.", "r²SCAN single point, with a search for lower electronic states, in the DFT code, 6 runs (107 to 204 atoms): 30 to 58 s each on one H200.", "PBEsol single point, with a search for lower electronic states, in the DFT code (204 atoms): 28 s on one H200.", "RPBE single point, with a search for lower electronic states, in the DFT code (204 atoms): 30 s on one H200.", "r²SCAN relaxations of forms, paths and saddles in the DFT code, 5 runs (107 to 108 atoms): 112 to 217 s each on 8 vCPUs (AMD EPYC).", "PBEsol single point, with a search for lower electronic states, in the DFT code, 4 runs (107 to 108 atoms): 311 to 349 s each on 8 vCPUs (AMD EPYC).", "RPBE single point, with a search for lower electronic states, in the DFT code, 4 runs (107 to 108 atoms): 305 to 349 s each on 8 vCPUs (AMD EPYC).", "r²SCAN single point, with a search for lower electronic states, in the DFT code (108 atoms): 371 s on 16 vCPUs (AMD EPYC)."]}